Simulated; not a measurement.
{"formula": "FeThF6", "space_group": "I4/mmm", "property": "magnetic ground state among collinear orders", "method": {"name": "r²SCAN+U (U = 2.5 eV on Fe)", "program": "dft", "known_error": "On oxides and halides with a U in our tests, it told rightly whether a magnet has a net moment or is an antiferromagnet in 158 of 184, missed measured ordered moments by 0.3 μB on average, and gave an order to 10 of 11 that really have none. Its competing phases and elements may have used any of our builds. Put on one zero, their energies agreed within 0.13 meV per atom in nine of ten, but about one magnetic run in fifty ended in another state."}, "notes": ["The moments are spins alone, and a site's is that within a sphere whose radius is about 0.4 of its atom's shortest bond.", "A label such as F1 counts that element's sites, in the structure's order.", "The values with spin–orbit coupling rest on a further run, with no atom moved and the spins started along c. All the others leave it out.", "In our tests on five chlorides and bromides, the gap in r²SCAN with a U was up to 1.5 eV too narrow. We have tested no fluoride, whose gap may be several eV too narrow."], "caution": "Some of these results are doubtful; see the notes after them.", "values": {"magnetic_order": "ferromagnetic", "kind_of_order_is_decided_in_this_method": false, "net_moment_μB_per_formula_unit": 4.0, "magnetisation_T": 0.29, "site_moments_μB": {"Fe": 3.47, "F1": 0.03}, "with_spin_orbit": {"sizes_of_spin_moments_μB": {"Fe": 3.47}, "net_spin_moment_μB_per_formula_unit": 4.0}, "without_it_on_the_same_k_points": {"sizes_of_spin_moments_μB": {"Fe": 3.47}, "net_spin_moment_μB_per_formula_unit": 4.0}, "list_of_orders": [{"order": "spins opposed in half of the Fe–Fe pairs at 6.08 Å and half at 6.11 Å", "energy_meV_per_magnetic_atom": -0.2}, {"order": "spins opposed in all of the Fe–Fe pairs at 6.08 Å and none at 6.11 Å", "energy_meV_per_magnetic_atom": -0.1}, {"order": "spins opposed in half of the Fe–Fe pairs at 6.08 Å and all at 6.11 Å", "energy_meV_per_magnetic_atom": -0.1}, {"order": "parallel spins", "energy_meV_per_magnetic_atom": 0}]}, "structure": {"cell": {"a": 6.113, "c": 8.552}, "sites": [["Fe", "2a", 0, 0, 0], ["Th", "2b", 0, 0, 0.5], ["F", "4e", 0, 0, 0.236], ["F", "8h", 0.2426, 0.2426, 0]], "relaxed_in": "r²SCAN+U (U = 2.5 eV on Fe)", "starting_structure": "a calculated one from the Alexandria database"}, "ground_state": {"method": "r²SCAN+U", "program": "dft", "energy_above_hull_meV_per_atom": 104}, "notes_on_the_results": {"notes": ["By their coarse meshes of k-points, the list's energies can be several meV off.", "The lowest orders that were compared lie within 1 meV per magnetic atom of each other, so in this method the crystal would order only below about 10 K, if at all, unless other pairs of spins couple more strongly.", "The magnetic order is undecided, since the lowest states are too close to rank with confidence. One of them has opposed spins and no net moment, and the values are for another.", "No state is clearly lower than this one, of those found from five collinear starts. The list's distances and energies, per Fe, are from rougher runs with fewer k-points, on the structure relaxed from parallel spins. With the full k-points, and relaxed only where that promised a gain, the best other state lies 0.2 meV per Fe lower. That is so slight that parallel spins are shown by convention. The gap depends on the order: in r²SCAN+U and on the same k-points, another state, with opposed spins and no net moment, has a gap that is 0.08 eV wider. The list leaves out the state without moments, which lies at +2236.", "The electrons with a U may settle in several states, and this is the lowest that a search found in this cell."]}}